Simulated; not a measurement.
{"formula": "Cs4TlCa3F12", "space_group": "Im-3m", "property": "electric field gradients and quadrupole couplings", "method": {"name": "r²SCAN", "program": "dft", "known_error": "In our tests on 74 crystals, none a known magnet or with a U, 83 quadrupole couplings lay typically 10% from the measured ones, but small ones can be far off, and in four salts with nearly degenerate d orbitals Fe's Mössbauer splittings were mostly 1.6 to 3 times too large."}, "notes": ["The gradients are for atoms at rest. Vzz is the tensor's principal value of largest size. A coupling is the size of eQVzz/h, for the isotope's tabulated quadrupole moment Q (Stone, IAEA, INDC(NDS)-0833, 2021). A site's number counts its element's sites in the structure's order.", "Spin–orbit coupling is left out, which can move the gradients at and beside Tl. In our tests it moved some heavy elements' by next to nothing, and Bi's in Bi₂Se₃ by over half.", "We haven't compared a gradient at Tl with measurement, so the known error doesn't cover it.", "The remaining notes are on the crystal's structure and ground state.", "r²SCAN can choose the wrong magnetic order, or give one to a crystal that really has none."], "caution": "The crystal's structure or ground state is in some doubt; see the notes after the results.", "values": {"sites": {"Cs": {"Vzz_1e21_V_per_m2": 0.82, "asymmetry": 0.0, "isotope": "133Cs", "quadrupole_coupling_size_MHz": 0.068, "highest_NQR_line_MHz": 0.015}, "Tl": {"Vzz_1e21_V_per_m2": -0.035, "asymmetry": 0.03}, "Ca": {"Vzz_1e21_V_per_m2": -1.06, "asymmetry": 0.0, "Vzz_axis": "along ⟨100⟩ (towards a neighbouring F)", "isotope": "43Ca", "quadrupole_coupling_size_MHz": 1.04, "highest_NQR_line_MHz": 0.223}, "F1": {"Vzz_1e21_V_per_m2": 1.46, "asymmetry": 0.0}, "F2": {"Vzz_1e21_V_per_m2": 5.08, "asymmetry": 0.0}}}, "structure": {"cell": {"a": 9.145}, "sites": [["Cs", "8c", 0.25, 0.25, 0.25], ["Tl", "2a", 0, 0, 0], ["Ca", "6b", 0, 0.5, 0.5], ["F", "12d", 0.25, 0, 0.5], ["F", "12e", 0.2582, 0, 0]], "relaxed_in": "r²SCAN", "starting_structure": "a calculated one from the Alexandria database"}, "ground_state": {"method": "r²SCAN", "program": "dft", "energy_above_hull_meV_per_atom": 45, "magnetic_order": "antiferromagnetic"}, "notes_on_the_results": {"notes": ["Among the atoms of Ca, Vzz lies along 3 different directions.", "The gradients are those of the magnetic state, whose order, uneven filling of the orbitals or slight distortion can give a site a gradient or an asymmetry that the structure's symmetry forbids. Where it makes a site's atoms differ, the largest is given. Vzz runs from −1.06 to −1.02 at Ca. An NQR line leaves out the hyperfine field of that order, which would split it.", "The remaining notes are on the crystal's structure and ground state.", "A non-collinear magnetic order, of which none was calculated, is likely to be lower.", "Where a spin is spread over several atoms, as here, the gap in r²SCAN was typically about half of HSE06's in our tests.", "By the formula's charges, its Tl has a partly filled s shell, so in the real crystal those ions may split into two valences, and have no moments. In our tests the lowest forms of BaBiO₃, SrBiO₃ and BiO₂ had two Bi sites and no moments."]}, "run_times": {"this_property": ["r²SCAN single point with electric field gradients (40 atoms, 64 k-points, spin-polarised): 43 s on 16 vCPUs (Intel Xeon)."]}}